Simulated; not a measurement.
{"step": "Rh(acac)(cod)* → Rh(CH3C(O)CHC(CH2)O)(cod)* + H*", "abbreviations": {"acac": "acetylacetonate, C5H7O2", "cod": "1,5-cyclooctadiene, C8H12"}, "face": "Rh(211)", "about": "Part of a network of reactions for the thermal atomic layer deposition of Rh on itself. The slab was cut from the crystal at rev-vdW-DF2's lattice (a = 3.811 Å), and is 8.4 Å thick, with its lowest 50% of atoms held. It has (111) terraces three atoms wide, between (100) steps. In rev-vdW-DF2's tests of this slab with Cl, CO and an adatom, a finer k-mesh than the energies' moved an energy of adsorption by up to 0.02 eV (1.3%), a wider cell (where the site was the same) by 0.006 eV (0.4%), and more held layers by 0.03 eV (1.7%), where the percentages are of those energies' mean size. The clean slab has no moment in rev-vdW-DF2, but r²SCAN+rVV10 has a magnetic state that is 2 meV an atom lower, which isn't used.", "method": "Plane-wave PAW DFT in our DFT code. rev-vdW-DF2 made the structures and vibrations, from starts that learned potentials proposed, and r²SCAN+rVV10, optB88-vdW and RPBE are single points on those structures. optB88-vdW is close kin to rev-vdW-DF2, so their agreement shows little, and RPBE has no dispersion, so it binds large fragments too weakly. A star marks what is adsorbed. Each fragment is alone in its cell on a clean face, where a film that grows is crowded and rough. Energies are electronic, with no zero-point energy unless they say so. The slab is Rh120, with its lowest 60 atoms held, in a cell of 1.78 nm² by 27.5 Å, with a dipole correction. Its k-mesh is 2×2 shifted for structures and 2×2 shifted for energies, which are extrapolated from a Gaussian smearing of 0.2 eV. Each energy had a search for lower electronic states. rev-vdW-DF2's also tested for a magnet, and the other methods have spin only where it found one. Wavenumbers are with the slab held still, so by the reduced mass the stretch of a bond to one of its atoms is too low, by up to about half where that atom is much the lighter. Reactants and products are each at their lowest found, and apart, from runs that aren't among those timed here. For a metal complex that any cycle doses, a whole silane, H2, O2, O3 and N2O, that is only among the forms in which it lands from the gas. Free molecules and solids were relaxed in rev-vdW-DF2 too, in cells and meshes of their own, and each method has one cutoff for them and the slab. Atoms count as bonded within 1.22 times the sum of their covalent radii plus 0.1 Å, and hollows of different stacking aren't told apart.", "search": "The learned potential PET-MAD began 18 scans and 40 guesses with the bonds half made, and refined the lowest, which it also tried at 24 other places. Another learned potential climbed from 32 copies of the lowest tops. A second search began from a low pose of Rh(acac)(cod)* that DFT had relaxed. DFT tried 4 of the lowest paths, and a lower one may exist. Moves between sites and conformers are taken to be faster than the step. One calculator jumped between all these structures, which is the likely cause of any warning on its trajectory's energy.", "known_errors": ["Against 15 barriers of small molecules on Ru, Rh, Ir and NiAl, derived from measurements (three are those of functionals that match molecular beams, one of them RPBE), the mean absolute error was 0.41 eV (46% of the mean size) in rev-vdW-DF2, 0.50 (55%) in r²SCAN+rVV10, 0.35 (39%) in optB88-vdW and 0.16 (18%) in RPBE. On average rev-vdW-DF2 put the 7 from the gas 0.56 eV (77%) too low, the 5 splittings on the surface 0.29 eV (31%) too low and the 3 recombinations 0.28 eV (22%) too high. In rev-vdW-DF2, 29 differences between them of over 0.2 eV (0.87 on average) were 58% off, and 86% had the right sign. So rev-vdW-DF2 missed our pass mark (0.2 eV and 25%, with differences under 50% off and 85% right in sign). RPBE met it. Trends between faces are barely tested. No measured case had a halogen, a precursor or a large ligand, or was on Mo or a silicide.", "In all 26 whole reactions that were checked against tabulated enthalpies (of metal halides, carbonyls and RuO₄), all four methods put the way from the gaseous precursor to the film too far uphill, by a mean 1.6 to 1.9 eV a molecule (47% to 57% of the mean size). Their spread doesn't show this error, and how it's shared among the steps is unknown.", "A random 162 steps were searched again on PET-MAD alone, about three times as hard and from another seed. In rev-vdW-DF2 its top was over 0.1 eV lower (about 14% of a typical barrier) in 24, and that much higher in 11. Only 10 of the lower ones were converged saddles that lead to the products, and those were at most 0.5 eV lower.", "As a test of the program alone, VASP made r²SCAN+rVV10 single points on the same structures for 1099 steps of smaller fragments without spin. Its barriers differed from our DFT code's by a mean 0.004 eV (0.6% of their mean size), and by at most 0.03."], "outcome": "The top is a saddle that was converged on DFT's forces, with a negative curvature along its mode. DFT relaxations from its two sides gave the structures before and after it. Those could stop at 0.05 eV/Å, so either may be a shelf and no true minimum.", "top_above_the_reactants_eV": {"rev-vdW-DF2": 0.39, "r²SCAN+rVV10": 0.38, "optB88-vdW": 0.5, "RPBE": 0.58, "range": "0.20 eV, 43% of their mean size (0.12 eV without RPBE)"}, "top_above_the_free_molecule_eV": {"rev-vdW-DF2": -3.12, "r²SCAN+rVV10": -3.87, "optB88-vdW": -2.96, "RPBE": 0.42, "range": "4.29 eV, 165% of their mean size (0.91 eV without RPBE)", "signs": "differ, but only by RPBE's"}, "reaction_energy_eV": {"rev-vdW-DF2": -0.52, "r²SCAN+rVV10": -0.61, "optB88-vdW": -0.46, "RPBE": -0.32, "range": "0.29 eV, 61% of their mean size (0.15 eV without RPBE)", "signs": "agree"}, "rates": {"about": "By transition-state theory, at kT/h over the highest in free energy of the top and the two sides, with no tunnelling, diffusion or count of equivalent paths. Where two fragments meet, a constant is per site, and is to be multiplied by both coverages. The adsorbate's atoms vibrate harmonically on a rigid slab, with imaginary modes and those under 50 cm⁻¹ raised to that, which understates the entropy of what is loosely bound.", "°C": [200, 300, 400], "forward": {"rev-vdW-DF2_zero_point_change_to_the_top_eV": -0.14, "rev-vdW-DF2_prefactor_over_the_top_at_300_°C_per_s": "3.0e+12", "log10_rate_constant_per_s": {"rev-vdW-DF2": [9.7, 10.2, 10.6], "r²SCAN+rVV10": [9.8, 10.3, 10.7], "optB88-vdW": [8.6, 9.3, 9.8], "RPBE": [7.7, 8.6, 9.2], "range": [2.1, 1.7, 1.5], "range_without_RPBE": [1.2, 1.0, 0.9]}}, "backward": {"rev-vdW-DF2_zero_point_change_to_the_top_eV": -0.02, "rev-vdW-DF2_prefactor_over_the_top_at_300_°C_per_s": "1.2e+13", "log10_rate_constant_per_s": {"rev-vdW-DF2": [3.5, 5.2, 6.4], "r²SCAN+rVV10": [2.7, 4.5, 5.8], "optB88-vdW": [3.0, 4.8, 6.1], "RPBE": [3.6, 5.3, 6.5], "range": [0.9, 0.8, 0.7], "range_without_RPBE": [0.8, 0.7, 0.6]}}, "from_the_gas": {"about": "Of an ideal gas that is trapped at every collision, and then either leaves or takes this step, on 15 sites a nm².", "collisions_per_site_and_s_at_10_Pa": [4600.0, 4200.0, 3800.0], "log10_chance_per_collision": {"rev-vdW-DF2": [0.0, 0.0, 0.0], "r²SCAN+rVV10": [0.0, 0.0, 0.0], "optB88-vdW": [0.0, 0.0, 0.0], "RPBE": [-9.1, -8.7, -8.3], "range": [9.1, 8.7, 8.3], "range_without_RPBE": [0.0, 0.0, 0.0]}}}, "in_rev-vdW-DF2": {"apart": {"Rh(acac)(cod)*": "Rh to 5 Rh; C to 1 Rh (×4); O to 1 Rh (×2); H to 1 Rh", "Rh(CH3C(O)CHC(CH2)O)(cod)*": "Rh to 5 Rh; C to 1 Rh (×3); O to 1 Rh (×2); C to 2 Rh; H to 1 Rh", "H*": "H to 2 Rh"}, "along_the_path": {"before": {"eV_against_the_top_on_the_structures_mesh": -0.38, "parting_C2–H5_Å": 1.1, "bonded": "Rh to 5 Rh; O to 1 Rh (×2); C to 1 Rh (×2); C to 2 Rh; H to 1 Rh"}, "top": {"eV_against_the_top_on_the_structures_mesh": 0.0, "parting_C2–H5_Å": 1.4, "bonded": "Rh to 5 Rh; C to 1 Rh (×3); H to 1 Rh (×2); O to 1 Rh (×2); C to 2 Rh"}, "after": {"eV_against_the_top_on_the_structures_mesh": -0.65, "parting_C2–H5_Å": 2.39, "bonded": "Rh to 5 Rh; C to 1 Rh (×3); H to 3 Rh; O to 1 Rh (×2); C to 2 Rh; H to 1 Rh"}}, "at_the_top": {"bonds_to_the_slab_Å": {"Rh1–Rh(s)": [2.62, 2.63, 2.81, 2.85, 3.05], "C2–Rh(s)": [2.28], "H5–Rh(s)": [1.67], "O7–Rh(s)": [2.19], "C8–Rh(s)": [2.14], "C10–Rh(s)": [2.31], "O15–Rh(s)": [2.02], "C18–Rh(s)": [2.13, 2.47], "H19–Rh(s)": [1.89]}, "own_bonds_Å": {"C2–H5": 1.4, "C2–C6": 1.48, "Rh1–O7": 2.19, "C6–O7": 1.32, "C6–C8": 1.45, "C8–C10": 1.45, "C10–C11": 1.51, "C10–O15": 1.32, "Rh1–C16": 2.11, "C16–C18": 1.49, "C18–H19": 1.17, "C18–C20": 1.52, "C20–C23": 1.54, "Rh1–C26": 2.22, "C23–C26": 1.52, "Rh1–C28": 2.15, "C26–C28": 1.42, "C28–C30": 1.52, "C16–C33": 1.52, "C30–C33": 1.54}, "bader_charge_e": -0.5, "bader_charges_e": {"Rh1": 0.36, "C2": -0.11, "C6": 0.65, "O7": -1.05, "C8": -0.11, "C10": 0.64, "C11": 0.02, "O15": -1.02, "C16": -0.06, "C18": -0.15, "C20": 0.05, "C23": 0.04, "C26": -0.1, "C28": -0.07, "C30": 0.05, "C33": 0.04}, "work_function_eV": {"clean": 5.14, "with_it": 4.26}, "d_band_centre_of_the_bonded_atoms_when_clean_eV": -1.72, "largest_move_of_a_slab_atom_Å": 0.16, "wavenumbers_cm-1": "738i 57 70 71 80 91 95 123 143 148 170 182 194 206 213 225 239 254 268 290 294 314 340 351 372 399 420 433 471 490 511 543 552 605 626 658 668 759 773 793 802 822 843 845 858 882 887 915 931 957 964 978 985 993 1025 1041 1074 1077 1105 1122 1124 1153 1165 1190 1194 1202 1207 1242 1265 1280 1293 1300 1311 1319 1330 1337 1344 1380 1397 1402 1412 1419 1426 1427 1433 1451 1731 2194 2813 2858 2878 2894 2905 2920 2926 2930 2972 2973 2979 2987 2989 3023 3033 3042 3058", "structure_Å": "Rh1 0.00 0.00 1.10; C2 2.42 -2.32 1.64; H3 3.02 -3.04 2.21; H4 1.36 -2.35 1.91; H5 2.11 -3.12 0.53; C6 2.96 -0.95 1.66; O7 2.16 0.09 1.48; C8 4.34 -0.72 2.06; H9 4.85 -1.59 2.50; C10 5.04 0.54 2.13; C11 6.44 0.55 2.70; H12 6.40 0.89 3.74; H13 7.06 1.26 2.13; H14 6.92 -0.45 2.66; O15 4.46 1.72 2.02; C16 -0.30 1.91 1.94; H17 0.26 2.59 1.26; C18 -1.76 2.10 1.78; H19 -1.96 3.26 1.73; C20 -2.65 1.55 2.89; H21 -2.29 1.93 3.86; H22 -3.67 1.94 2.76; C23 -2.73 0.00 2.90; H24 -3.05 -0.33 3.91; H25 -3.52 -0.32 2.21; C26 -1.47 -0.78 2.56; H27 -1.70 -1.84 2.31; C28 -0.21 -0.57 3.16; H29 0.42 -1.46 3.31; C30 0.07 0.59 4.10; H31 -0.79 0.71 4.78; H32 0.94 0.34 4.73; C33 0.36 1.88 3.31; H34 1.44 1.97 3.15; H35 0.05 2.78 3.89; Rh(s) 0.03 1.35 -1.37; Rh(s) 0.56 -1.30 -1.38; Rh(s) 2.45 0.49 -0.65; Rh(s) -2.19 0.96 0.04; Rh(s) -1.64 -1.76 0.03; Rh(s) 2.99 -2.22 -0.56; Rh(s) 4.96 -0.43 0.04; Rh(s) 4.35 2.23 0.07; Rh(s) -2.70 3.56 0.03"}}, "notes": ["Whatever has over nine atoms other than H is in a wider cell than the rest. Each energy is taken against its own cell's clean slab."], "run_times": ["a search for a fragment's poses with the learned potential PET-MAD (155 atoms): 2,779 s on 16 vCPUs (AMD EPYC).", "a search for a step's saddles with the learned potential PET-MAD, 2 runs (155 atoms): 1,226 to 2,950 s each on 16 vCPUs (Intel Xeon).", "rev-vdW-DF2 search for a saddle and its ends in our DFT code, with the learned potential PET-MAD choosing the steps, 3 runs (155 atoms): 2,074 to 5,887 s each on 16 vCPUs (AMD EPYC, Intel Xeon).", "rev-vdW-DF2 relaxation of a slab in our DFT code (120 atoms): 124 s on 16 vCPUs (AMD EPYC).", "rev-vdW-DF2 single point on a slab in our DFT code, with a search for lower electronic states, 3 runs (120 to 155 atoms): 92 to 717 s each on 16 vCPUs (AMD EPYC).", "r²SCAN+rVV10 single point on a slab in our DFT code, with a search for lower electronic states, 2 runs (120 to 155 atoms): 231 to 337 s each on 16 vCPUs (AMD EPYC).", "optB88-vdW single point on a slab in our DFT code, with a search for lower electronic states, 2 runs (120 to 155 atoms): 150 to 158 s each on 16 vCPUs (AMD EPYC).", "RPBE single point on a slab in our DFT code, with a search for lower electronic states, 2 runs (120 to 155 atoms): 76 to 85 s each on 16 vCPUs (AMD EPYC, Intel Xeon).", "searches for saddles and their ends with a learned potential, and not DFT (155 atoms): 20 s on one shared H100.", "rev-vdW-DF2 force constants of an adsorbate by finite differences in our DFT code, 6 runs (155 atoms): 1,905 to 5,304 s each on 16 vCPUs (AMD EPYC, Intel Xeon)."]}